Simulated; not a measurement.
{"formula": "SrCuAs", "space_group": "P6_3/mmc", "property": "point defect", "of": {"defect": "V on Cu's site"}, "method": {"name": "HSE06 supercell at one k-point, with the atoms held where r²SCAN left them after a search in PBEsol, and corrected for its size", "program": "VASP 6.6.1, with our DFT code for the band gap and the permittivities, and pydefect 0.10.1 for the correction", "known_error": "Twelve levels of V to Ni in five semiconductors, none an oxide or halide, lay 0.2 eV too near the valence band on average and up to 0.75."}, "notes": ["Charges from +4 to 0 were calculated, in a supercell of 48 atoms whose images lie 11.2 Å apart. There, at one mean-value k-point, away from Γ, VASP relaxed 28 defect structures with PBEsol, and then, with r²SCAN, the best at each charge that the defect held. A relaxation stops, often at its first step in the second functional, once it is predicted to gain under 4 meV more in the first or 8 meV in the second, and that gain is counted. One that runs out of steps may have up to 50 meV left. The size correction (after Kumagai and Oba) uses a static permittivity of 16.5 to 19.2 by axis.", "Only the nearest neighbours are listed, so longer bonds may be left out."], "caution": "Some of these results are doubtful; see the notes after them.", "structure": {"cell": {"a": 4.248, "c": 8.566}, "sites": [["Sr", "2a", 0, 0, 0], ["Cu", "2c", "1/3", "2/3", 0.25], ["As", "2d", "1/3", "2/3", 0.75]], "relaxed_in": "r²SCAN", "starting_structure": "a calculated one from the Materials Project"}, "values": {"host_band_gap_eV": 0.54, "stable_charges": [0], "further_charges_may_be_stable": true, "transition_levels": []}, "ground_state": {"method": "r²SCAN", "program": "our DFT code", "energy_above_hull_meV_per_atom": 0, "magnetic_order": "none"}, "notes_on_the_results": {"notes": ["VASP then ran HSE06 on three of the defect's structures and on the perfect cell, with the atoms held. Those are the states that were stable in r²SCAN or might become so, with any other spin that lay lowest in PBEsol but that neither of the two could hold, and the hybrid hasn't tested any other charge. The valence-band top is the perfect cell's highest level, moved by r²SCAN's step from its k-point to the true top, and the gap of 0.5 eV is HSE06's by our DFT code.", "The defect is neutral at every Fermi level, with no level found in the gap. No positive state was found to be stable in the gap (though the crossing (+1/0) lies only 0.09 eV inside the valence band). No negative state was found to be stable in the gap.", "Counting from the valence-band top, the study from r²SCAN's energies, in the same gap, has no level in the gap.", "At a charge of 0, with four unpaired electrons and 90% of the atoms' spin on one V, it has 3 As at 2.53 to 2.57 Å, where Cu had 3 As at 2.45 Å.", "In HSE06 some of the charge is in a band at a charge of +4, so that state is left out.", "Where V has a partly filled d or f shell, its levels are less sure, since its structures and spins come from semilocal functionals, and a hybrid too can misplace such a shell. No run was made at a negative charge, since the search stops where PBEsol shows no level of the defect's own for more electrons, so such a state isn't ruled out.", "The remaining notes are on the crystal's structure and ground state.", "In r²SCAN, a gap as narrow as this crystal's is often half the real one, or less."]}, "run_times": {"this_property": ["Our DFT code, r²SCAN single point (6 atoms, 81 k-points): 6 s on 4 vCPUs (AMD EPYC).", "Our DFT code, HSE06 single point with band energies, 2 runs (6 atoms, 196 k-points): 44 s (bands at 3 k-points) and 57 s (bands at 1 k-point) on 16 vCPUs (AMD EPYC).", "Our DFT code, r²SCAN single point with band energies (6 atoms, 196 k-points, bands at 4 k-points): 8 s on 4 vCPUs (AMD EPYC).", "Our DFT code, r²SCAN DFPT Γ-point phonons, permittivity and Born charges with their ground state (6 atoms, 405 k-points, further k-points of its own for the field's response): 66 s on 16 vCPUs (AMD EPYC).", "pydefect, finite-size charge corrections, 28 runs: 1 to 3 s each on 4 vCPUs, summing to 58 s.", "Its runs, timed or not, include those on the perfect crystal, and the semilocal search for the defect's structures."]}}